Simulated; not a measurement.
{"formula": "HfSe3", "space_group": "Cmcm", "property": "band gap under pressure", "method": {"name": "r²SCAN+rVV10, from cells of slightly less and more volume with the shape and atoms relaxed, at 0 K", "program": "dft", "known_error": "In our tests of r²SCAN on nine mostly stiff crystals without moments, the gap's dE/d ln V was on average 1.0 eV from the measured one and its dE/dP 7 meV per GPa, though a soft crystal's error per GPa can be many times that."}, "notes": ["Its molecules, chains or layers are only weakly bound to one another, so the modulus, and any slope per GPa, is rough.", "The slopes leave out spin–orbit coupling, which can change them."], "caution": "Some of these results are doubtful; see the notes after them.", "values": {"gap_slope_with_pressure_meV_per_GPa": -151, "gap_slope_with_log_volume_eV": 4.97, "least_direct_gap_slope_with_log_volume_eV": 4.64, "hydrostatic_bulk_modulus_GPa": 32.8}, "structure": {"cell": {"a": 5.403, "b": 19.08, "c": 3.726}, "sites": [["Hf", "4c", 0, 0.1731, 0.25], ["Se", "4c", 0, 0.7239, 0.25], ["Se", "8g", 0.2185, 0.9113, 0.25]], "relaxed_in": "r²SCAN+rVV10", "starting_structure": "a calculated one from the Alexandria database"}, "ground_state": {"method": "r²SCAN+rVV10", "program": "dft", "energy_above_hull_meV_per_atom": 7, "band_gap_eV": 0.36, "band_gap_with_spin_orbit_eV": 0.31, "magnetic_order": "none"}, "notes_on_the_results": {"notes": ["With 1% less and more volume (steps of 0.01 in ln V), and the shape and atoms relaxed, the pressure changes by +0.35 and −0.31 GPa, which is a bulk modulus of 32.8 GPa. Each 1% of volume changes a by 0.25%, b by 0.61% and c by 0.14%.", "The r²SCAN+rVV10 gap changes by −52 meV when squeezed and by +48 meV when stretched, so dE/d ln V is 4.97 eV and dE/dP is −151.3 meV per GPa.", "The least direct gap changes by −47 meV when squeezed and by +45 meV when stretched, so its dE/d ln V is 4.64 eV and its dE/dP is −141.3 meV per GPa.", "In this method a strain lowers the structure's energy, so it is mechanically unstable, and these results are for it with its symmetry kept.", "The remaining notes are on the crystal's structure and ground state.", "The crystal lies 7 meV per atom above another structure of this formula, one from the Materials Project in space group P2_1/m.", "In r²SCAN+rVV10, a gap as narrow as this crystal's is often half the real one, or less."]}, "run_times": {"this_property": ["r²SCAN+rVV10 relaxation in a fixed cell, 8 runs (8 atoms, 192 k-points): from 7 s (1 step) to 16 s (5 steps) on 16 vCPUs (AMD EPYC), summing to 88 s.", "r²SCAN+rVV10 single point with band energies, 3 runs (8 atoms, 120 k-points, bands at 38 k-points): 14 to 16 s each on 4 vCPUs (AMD EPYC), summing to 45 s.", "Together these used 26 vCPU-minutes."]}}